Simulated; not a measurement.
{"formula": "Mo5Si3", "space_group": "P6_3/mcm", "property": "electron–phonon coupling and superconductivity", "method": {"name": "Harmonic phonons and their coupling to the electrons by linear response in r²SCAN, without spin–orbit coupling, and then the isotropic Eliashberg equations, with an assumed μ* of 0.13, the conventional value (arXiv:cond-mat/9604124), which we take at the phonons' root mean square energy", "program": "dft", "known_error": "In our tests on 39 superconductors it gave 0.3 to 5.5 times the measured transition temperature, and typically 1.3 times, on 20 its λ was typically 1.5 times the value inferred from experiment, and a few metals that hardly superconduct, or don't, got transitions of up to 12 K."}, "notes": ["The mesh of phonons stands for a supercell 15 Å wide. The electrons' smearing of 0.4 eV, with which the phonons were calculated, can hide a weak charge-density wave. For the sums over the Fermi surface, the phonons and their coupling were interpolated onto a much denser mesh.", "Our own script gets the gap at 0 K, which is Δ and not 2Δ, from the isotropic transition by Mitrović's fit, the coherence length from that gap, and the penetration depth from λ and the plasma energy, as means over directions for a crystal without defects.", "The remaining notes are on the crystal's structure and ground state.", "A real form can lie above another if it is made at high pressure or temperature. DFT can also misrank two forms, as r²SCAN puts rutile above anatase, and hcp Co above bcc."], "caution": "Some of these results are doubtful; see the notes after them.", "structure": {"cell": {"a": 7.268, "c": 5.035}, "sites": [["Mo", "4d", "1/3", "2/3", 0], ["Mo", "6g", 0.2405, 0, 0.25], ["Si", "6g", 0.6058, 0, 0.25]], "relaxed_in": "r²SCAN", "starting_structure": "a calculated one from the Alexandria database"}, "values": {"electron_phonon_coupling_lambda": 0.64, "lambda_by_the_element_that_moves": {"Mo": 0.51, "Si": 0.13}, "three_lowest_branches_share_of_lambda_percent": 12, "most_strongly_coupled_share_of_the_zone_that_gives_half_of_lambda_percent": 48, "superconducting_temperature_K": 4.3, "superconducting_temperature_at_other_mu_star_K": {"0.10": 6.0, "0.16": 2.8}, "superconducting_temperature_anisotropic_K": 4.2, "superconducting_temperature_by_mcmillans_formula_K": 4.6, "superconducting_temperature_by_allen_and_dynes_formula_K": 4.8, "superconducting_gap_meV": 0.66, "gap_spread_percent": 24, "london_penetration_depth_nm": 76, "coherence_length_nm": 56, "sommerfeld_coefficient_with_phonon_enhancement_mJ_per_K2_per_mol_of_formula_units": 23, "states_of_both_spins_at_fermi_level_per_eV_per_atom": 0.74, "plasma_energy_eV": 3.3, "root_mean_square_fermi_speed_1e6_m_per_s": 0.29, "coupling_weighted_logarithmic_mean_phonon_energy_meV": 20, "coupling_weighted_root_mean_square_phonon_energy_meV": 24, "lambda_times_mean_square_phonon_energy_meV2": 360, "phonon_energy_below_which_half_of_lambda_lies_meV": 18, "highest_phonon_energy_meV": 58}, "ground_state": {"method": "r²SCAN", "program": "dft", "energy_above_hull_meV_per_atom": 101, "magnetic_order": "none"}, "notes_on_the_results": {"notes": ["The density of states is averaged over much less than 0.1 eV, and a mean over that range differs from it.", "The anisotropic transition temperature is from equations that let the gap vary over the Fermi surface, and follow the density of states away from the Fermi level. At a quarter of that temperature, the middle 90% of the states at the Fermi level have gaps of 0.57 to 0.72 meV, a spread of 24% of their mean.", "With an eighth of the points on the mesh for the Fermi surface, λ comes out within 1%, and the transition within 0.1 K. The full mesh's density of states is within 3% of the converged one. The phonons' own mesh wasn't refined. At q = (0, 0, 0.5) and q = (0.5, 0, 0.5) in the reciprocal axes of the cell that is given, where a distortion would double the primitive cell, the phonons are merely interpolated, so an instability there could be missed.", "The remaining notes are on the crystal's structure and ground state.", "The crystal lies 101 meV per atom above another structure of this formula, a measured one (COD 1537674) in space group I4/mcm."]}, "run_times": {"this_property": ["r²SCAN single point, 2 runs (16 atoms): 10 s (80 k-points) and 20 s (490 k-points) on 4 vCPUs (AMD EPYC).", "r²SCAN relaxation (16 atoms, 200 k-points, 3 steps): 8 s on 16 vCPUs (AMD EPYC).", "r²SCAN DFPT electron–phonon coupling with its ground state, Boltzmann resistivity and Eliashberg equations (16 atoms, 96 k-points, 12-point q-mesh, 2,592-point fine k- and q-mesh): 9.6 min on 60 vCPUs (Intel Xeon).", "Together these used 9.7 vCPU-hours."]}}